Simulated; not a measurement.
{"formula": "Li2AgBiBr6", "space_group": "C2", "property": "refractive index and optical absorption", "method": {"name": "r²SCAN with spin–orbit coupling, by independent particles, with the shift that would give HSE06's gap without the coupling, and without excitons, local fields or phonons", "program": "dft", "known_error": "In our tests it missed 15 measured gaps of compounds of Tl, Pb or Bi by 0.4 eV on average, mostly too low, and eight refractive indices were 4% too high."}, "notes": ["Each transition is smeared by 0.1 eV, which limits how well an onset is placed.", "The remaining notes are on the crystal's structure and ground state.", "r²SCAN+rVV10 puts Cu's and Ag's filled d levels too high, so such a compound's gap is typically 1 to 2 eV too narrow, and can close.", "With spin–orbit coupling a gap in r²SCAN+rVV10 is usually too narrow, so it needn't be nearer the real one than the gap without."], "values": {"refractive_index_at_long_wavelengths": 2.22, "electronic_permittivity": 4.92, "refractive_index_at_589_nm": 2.42, "refractive_index_at_589_nm_by_polarisation": {"at 27° from c": 2.29, "at 46° from a": 2.46, "along b": 2.49}, "birefringence_at_long_wavelengths": 0.118, "birefringence_at_589_nm": 0.201, "abbe_number": 5.5, "onset_of_direct_absorption_at_1_per_μm_eV": 2.83, "onset_above_band_gap_eV": 0.05, "onset_of_direct_absorption_at_10_per_μm_eV": 2.89, "direct_absorption_at_589_nm_per_μm": 0, "efficiency_of_an_ideal_solar_cell_0.5_μm_thick_by_direct_absorption_percent": 6.6}, "structure": {"cell": {"a": 6.888, "b": 12.019, "c": 6.92, "beta": 109.33}, "sites": [["Li", "2a", 0, 0, 0], ["Li", "2a", 0, 0.3399, 0], ["Ag", "2b", 0, 0.5075, 0.5], ["Bi", "2a", 0, 0.6687, 0], ["Br", "4c", 0.2327, 0.1661, 0.2413], ["Br", "4c", 0.2505, 0.4957, 0.2449], ["Br", "4c", 0.2462, 0.3416, 0.7618]], "relaxed_in": "r²SCAN+rVV10", "starting_structure": "a calculated one, made by putting other elements into a structure from the Materials Project or the Crystallography Open Database and relaxing it with the learned potential PET-OMat"}, "ground_state": {"method": "r²SCAN+rVV10", "program": "dft", "energy_above_hull_meV_per_atom": 6, "magnetic_order": "none"}, "notes_on_the_results": {"notes": ["Every transition is moved up by 0.54 eV, which without the coupling would make the least direct gap 3.63 eV, as in HSE06. The coupling narrows r²SCAN's least direct gap by 0.80 eV, to 2.29 eV, which the shift makes 2.83 eV. It narrows r²SCAN's band gap by 0.84 eV, and the same change turns the 3.62 eV in HSE06 into 2.77 eV.", "All polarisations reach 1 per μm together, at 2.83 eV.", "Up to 10 eV, the mean ε₂, smoothed by 0.1 eV, has peaks of 5.7 at 3.1 eV, 5.1 at 4.9 eV and 4.8 at 5.9 eV.", "Sunlight (AM1.5G) offers 3.3 mA/cm² above the band gap of 2.77 eV, of which a film 500 nm thick on a mirror, with no reflection at its front, absorbs 2.9 by direct transitions. With only the radiative loss of a perfect absorber with that gap, a film's efficiency would be 6.6%.", "Without the coupling, by the same functional and shift, absorption would reach 1 per μm at 3.63 eV, which is 0.01 eV above its band gap of 3.62 eV; the spread between polarisations would be 0.16 eV; the index at 589 nm would be 2.27; the Abbe number would be 13.0; a film's efficiency would be 0.8%."]}, "run_times": {"this_property": ["r²SCAN single point, 2 runs (10 atoms): 10 s (36 k-points) and 32 s (160 k-points) on 4 vCPUs (Intel Xeon).", "r²SCAN single point with band energies, 3 runs (10 atoms, 36 k-points): from 17 s (bands at 17 k-points) to 30 s (bands at 69 k-points) on 4 vCPUs (Intel Xeon), summing to 67 s.", "HSE06 single point with band energies (10 atoms, 3×3×3 k-mesh, bands at 10 k-points): 27 s on 16 vCPUs (AMD EPYC).", "r²SCAN+SOC single point with band energies (10 atoms, 36 k-points, with a search for the band edges over many further k-points): 10 s on 16 vCPUs (AMD EPYC).", "r²SCAN+SOC single point with independent-particle optics (10 atoms, 4×4×4 k-mesh, 12×12×12 k-mesh for the optics, 180 bands): 5.5 min on 16 vCPUs (AMD EPYC).", "r²SCAN single point with independent-particle optics (10 atoms, 4×4×4 k-mesh, 12×12×12 k-mesh for the optics, 90 bands): 1.8 min on 16 vCPUs (Intel Xeon).", "r²SCAN single point with independent-particle optics (10 atoms, 4×4×4 k-mesh, 90 bands, k·p interpolation between the k-points): 63 s on 4 vCPUs (Intel Xeon).", "Together these used 2.3 vCPU-hours."]}}